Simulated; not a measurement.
{"material": "amorphous Si₈₇Ca₁₃ oxynitride with 66% N", "nominal_atomic_percent": {"Ca": 5.4, "N": 38.57, "O": 19.87, "Si": 36.16}, "how_its_cells_were_made": "The learned potential PET-MAD-S 1.6 cooled 6 melts of about 100 atoms (starting temperature 3200 to 4100 K) at 70 to 90 K/ps, with its pressure corrected to DFT's, to 45% of their starting temperature, and then to 300 K in a few ps. VASP, in r²SCAN+rVV10 without spin, then relaxed each glass's atoms and volume at 0 K. Springs kept the hot anions from pairing. So fast a quench leaves more disorder than a real glass has, and the composition may really crystallise or unmix.", "cell": "Number 3 of 6. One cell's values scatter about the glass's.", "atoms_in_the_cell": {"Ca": 5, "N": 38, "O": 20, "Si": 36}, "structure": {"method": "A learned potential's quench, last relaxed in r²SCAN+rVV10 by our DFT code.", "cubic_cell_side_angstrom": 10.814, "positions_angstrom": {"Ca": [[4.01, 7.65, 1.61], [9.63, 9.75, 0.67], [4.64, 10.29, 8.65], [10.2, 3.07, 8.39], [6.6, 1.21, 2.29]], "N": [[0.21, 0.21, 2.29], [5.0, 2.58, 1.26], [4.03, 5.68, 3.79], [10.57, 3.82, 6.21], [4.57, 9.75, 0.14], [2.5, 7.27, 5.77], [8.14, 5.22, 5.52], [0.45, 5.57, 2.08], [0.53, 3.0, 3.62], [0.1, 2.58, 1.23], [5.66, 4.03, 4.84], [1.77, 1.79, 5.86], [2.33, 4.4, 5.37], [3.47, 2.51, 3.73], [4.18, 8.4, 3.76], [6.44, 3.87, 10.18], [2.12, 8.13, 8.73], [2.55, 3.94, 1.64], [8.64, 5.04, 8.78], [0.24, 6.43, 6.21], [8.87, 7.59, 2.64], [5.44, 6.8, 5.58], [0.45, 9.23, 6.59], [2.64, 1.18, 1.1], [6.89, 6.14, 3.17], [4.81, 5.65, 0.82], [6.61, 3.56, 7.43], [2.26, 10.58, 4.01], [7.74, 6.02, 0.49], [2.5, 10.78, 7.89], [0.61, 8.29, 3.76], [2.28, 6.17, 10.74], [2.37, 5.31, 7.98], [5.28, 1.61, 9.28], [4.28, 0.22, 5.19], [8.77, 1.63, 3.17], [3.67, 3.82, 9.91], [10.62, 0.91, 7.68]], "O": [[7.92, 7.88, 5.15], [4.52, 10.73, 2.54], [0.34, 0.21, 10.46], [7.97, 2.45, 5.6], [10.51, 5.9, 10.27], [7.17, 7.51, 7.64], [6.03, 9.38, 6.35], [6.9, 0.36, 4.51], [8.77, 9.68, 7.79], [9.29, 0.07, 5.47], [5.99, 1.04, 6.94], [9.85, 6.02, 4.11], [6.4, 8.16, 1.25], [2.34, 9.4, 1.7], [7.37, 10.52, 0.83], [6.7, 9.22, 9.5], [4.03, 3.04, 7.32], [1.67, 2.65, 8.39], [0.21, 7.83, 1.19], [8.87, 7.78, 9.64]], "Si": [[10.53, 7.09, 2.78], [6.25, 9.52, 0.28], [2.89, 1.19, 4.76], [8.37, 1.16, 4.7], [5.83, 0.05, 5.7], [3.47, 2.48, 1.97], [9.88, 5.24, 5.7], [2.95, 3.68, 8.39], [1.67, 9.38, 7.79], [5.69, 5.65, 4.26], [1.01, 3.23, 5.26], [3.35, 4.84, 0.43], [7.91, 8.59, 8.59], [7.23, 4.26, 8.76], [2.26, 6.58, 9.08], [0.71, 6.38, 0.62], [3.89, 7.16, 4.8], [1.22, 9.79, 2.97], [1.45, 1.23, 7.46], [5.02, 2.77, 10.42], [7.13, 3.83, 5.76], [0.9, 3.88, 2.16], [8.92, 6.15, 9.99], [0.86, 7.93, 5.48], [0.91, 1.06, 0.84], [10.36, 1.81, 2.75], [7.49, 7.09, 1.85], [3.52, 10.52, 1.21], [3.8, 4.07, 4.48], [5.43, 2.3, 7.78], [6.29, 5.16, 0.39], [8.25, 6.59, 4.17], [6.62, 7.86, 6.13], [1.84, 5.74, 6.33], [9.97, 10.43, 6.88], [3.87, 9.98, 3.9]]}}, "density": {"method": "The volume that VASP's r²SCAN+rVV10 gave after the learned potential's quench.", "known_error": "It was 4% from the measured density (root mean square) in 45 oxide glasses and dense films.", "g_per_cm3": 2.71}, "thermal_conductivity": {"method": "Calculated by the harmonic theory of Allen and Feldman, in r²SCAN+rVV10 without spin, by our plane-wave PAW DFT code. That relaxed the cell's atoms again at its volume, to 0.003 eV/Å, and found its force constants by perturbation theory, at 500 eV and Γ. They were interpolated to 4×4×4 wavevectors, with the long-ranged forces of the Born charges. A mode's diffusivity sums its couplings to the others by the heat flux, and we gave that sum's delta function a Gaussian's standard deviation of 1.6 meV, which is four spacings of the lower half of the modes. The modes have Bose–Einstein statistics, and the structure is frozen at every temperature. Anharmonicity, the long free paths of sound waves, any electrons' heat and a film's interfaces are left out.", "known_error": "It usually reads low, and it failed its check on films. For about 55 bulk oxide glasses at room temperature, it gave a median 0.8 of the measured value, and 0.65 to 1.1 for eight in ten. About a quarter of those were measured as diffusivities, which we multiplied by our own heat capacities. For 19 oxide and nitride films the median was 0.8 too, but that range was 0.5 to 1.6, and it predicted the changes between one laboratory's films no better than assuming none. In–Zn and In–Ga–Zn oxides read 0.45 to 0.75, and no oxide of Hf or Zr could be checked. Other temperatures are nearly unchecked, and the cold values can be much lower still, as Si₃N₄'s was at 100 K.", "at_300_k_w_per_m_k": 1.05, "along_x_y_and_z_at_300_k_w_per_m_k": [1.09, 1.12, 0.946], "by_temperature_w_per_m_k": {"100 K": 0.43, "150 K": 0.66, "200 K": 0.83, "250 K": 0.957, "300 K": 1.05, "400 K": 1.18, "500 K": 1.26, "600 K": 1.31}}, "dielectric_response": {"method": "Perturbation theory in r²SCAN+rVV10 by our DFT code, on a shifted 2×2×2 mesh, with the ions' part from the harmonic modes at Γ. One soft mode can dominate that part in a cell.", "known_error": "These weren't themselves checked against measurements. In 356 oxide cells both constants were a median 2% above those of a method in VASP, whose static constant erred by about 25% against measured oxides. That one was 1.6 to 1.8 times too high for five of nine films with much La or Zr, and only 0.4 to 0.6 of the four highest measured constants, those of Nb₂O₅, SrTa₂O₆, LaLuO₃ and a bismuth borate.", "electronic_dielectric_constant": 3.33, "static_dielectric_constant": 6.93, "mean_born_charges_e": {"Ca": 2.44, "N": -2.26, "O": -1.94, "Si": 3.13}}, "run_times": ["r²SCAN+rVV10 relaxation, perturbation theory with a field and Allen–Feldman sums in our DFT code (99 atoms): 383 s on 16 vCPUs (AMD EPYC)."]}